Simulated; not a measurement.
{"formula": "YbTcSi2O7", "space_group": "C2", "property": "band gap", "method": {"name": "HSE06, without phonons or spin–orbit coupling", "program": "dft", "known_error": "In our one test on a magnet of a 4d or 5d metal HSE06's gap was about 2 eV wider than the measured one, and in 44 magnetic insulators of 3d metals it missed by 0.7 eV on average."}, "notes": ["Whether the gap is direct is judged in the zone of the magnetic cell, which is twice as large as the crystal's primitive cell and folds its bands.", "Spin–orbit coupling, which is left out, splits a partly filled f shell, and may change this gap markedly.", "The remaining notes are on the crystal's structure and ground state.", "r²SCAN binds trivalent Yb too weakly, by about 0.6 eV for each Yb atom beyond its usual error, and divalent YbCl₂ by 0.4, in our tests against measurement. It also puts Yb's filled 4f levels too high, which narrows the gap of a compound of divalent Yb or closes it.", "r²SCAN can choose the wrong magnetic order, or give one to a crystal that really has none."], "caution": "Some of these results are doubtful; see the notes after them.", "structure": {"cell": {"a": 6.719, "b": 8.471, "c": 4.653, "beta": 100.6}, "sites": [["Yb", "2a", 0, 0, 0], ["Tc", "2a", 0, 0.6196, 0], ["Si", "4c", 0.2149, 0.2888, 0.4165], ["O", "2b", 0, 0.2296, 0.5], ["O", "4c", 0.1252, 0.7979, 0.2768], ["O", "4c", 0.1993, 0.4525, 0.2356], ["O", "4c", 0.2325, 0.642, 0.785]], "relaxed_in": "r²SCAN", "starting_structure": "a calculated one from the Open Quantum Materials Database"}, "values": {"band_gap_eV": 1.03, "gap_type": "indirect", "least_direct_gap_eV": 1.06, "band_gap_with_spin_orbit_eV": null}, "ground_state": {"method": "r²SCAN", "program": "dft", "energy_above_hull_meV_per_atom": 72, "band_gap_eV": 0.25, "band_gap_with_spin_orbit_eV": 0.19, "magnetic_order": "antiferromagnetic"}, "notes_on_the_results": {"notes": ["HSE06 can hold up moments and open a false gap in a compound of a 4d or 5d metal that is really a metal, as many ruthenates and molybdates are.", "HSE06 with spin–orbit coupling isn't set up here for magnets. The change that the coupling makes in r²SCAN would leave a gap of 0.97 eV, but what it does to this partly filled shell there needn't hold in HSE06."]}, "run_times": {"this_property": ["HSE06 single point with band energies (22 atoms, 3×3×3 k-mesh, bands at 5 k-points, spin-polarised): 18 min on 16 vCPUs (Intel Xeon)."]}}